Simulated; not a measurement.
{"formula": "Sr5O(PO4)3", "space_group": "P6_3/m", "property": "relaxed structure and formation energy", "method": {"name": "r²SCAN", "program": "dft", "known_error": "On oxides and halides in our tests, it missed measured formation enthalpies by 0.07 eV per atom and volumes by 1% on average. Its competing phases and elements may have used any of our builds. Put on one zero, their energies agreed within 0.13 meV per atom in nine of ten, but about one magnetic run in fifty ended in another state."}, "notes": ["A learned potential took the relaxation's first steps, and DFT finished it. No distortion of lower symmetry was looked for, except any that an order of spins or orbitals brings, so the crystal may be unstable against one.", "The hull is built from a list of measured and predicted phases of these elements, in the same method. Most of those were relaxed by a learned potential and then loosely by DFT, which in a few left the potential's cell as it was.", "A label such as Sr1 counts that element's sites, in the structure's order.", "The formation energy is relative to fcc Sr (ferromagnetic in r²SCAN, unlike the real metal; the moments lower that metal by about 8 meV per Sr atom), black P (measured enthalpies usually start from red P or else from white P, which lies higher) and O₂ molecules.", "Our list of phases has no other structure of this formula, so none was compared.", "The relaxed crystal is itself among the listed phases, one from the Materials Project.", "Where the moments lie on non-metals, the gap in r²SCAN can be far narrower than a hybrid functional's.", "r²SCAN can choose the wrong magnetic order, or give one to a crystal that really has none."], "values": {"formation_energy_eV_per_atom": -3.064, "energy_above_hull_meV_per_atom": 23, "cohesive_energy_eV_per_atom": 5.73, "band_gap_eV": 1.72, "gap_is_direct": false, "least_direct_gap_eV": 1.77, "density_g_per_cm3": 4.06, "volume_Å3_per_atom": 14.41, "magnetic_order": "antiferromagnetic", "kind_of_order_is_decided_in_this_method": true, "net_moment_μB_per_formula_unit": 0.0, "dimensions_of_bonding": 3, "is_polar": false, "nearest_neighbours_Å": {"P–O": 1.54, "Sr–O": 2.48}, "neighbours": {"Sr1": "9 O (3 at 2.57, 3 at 2.58 and 3 at 2.90 Å)", "Sr2": "7 O at 2.48 to 2.77 Å [distorted SrO₇ pentagonal bipyramid; 3 more O at 3.49 to 3.50 Å]", "P": "4 O (2 at 1.54 and 2 at 1.55 Å)", "O1": "3 Sr at 2.48 Å", "O2 and O3": "1 P at 1.55 Å and 3 Sr at 2.48 to 2.77 Å", "O4": "1 P at 1.54 Å and 3 Sr (1 at 2.52, 1 at 2.67 and 1 at 2.90 Å)"}, "shortest_distances_of_other_pairs_Å": {"Sr–Sr": 3.64}, "lowest_mixture_of_other_formulas": [{"formula": "Sr3(PO4)2", "space_group": "R-3m", "share_of_atoms": 0.619, "formation_energy_eV_per_atom": -3.162, "structure_is_from": "the Materials Project"}, {"formula": "Sr5(O2)(PO4)3", "space_group": "P6_3/m", "share_of_atoms": 0.349, "formation_energy_eV_per_atom": -2.965, "structure_is_from": "the Materials Project"}, {"formula": "SrO", "space_group": "Fm-3m", "share_of_atoms": 0.032, "formation_energy_eV_per_atom": -2.976, "structure_is_from": "the Materials Project"}], "energy_above_that_mixture_meV_per_atom": 23}, "structure": {"cell": {"a": 9.789, "c": 7.291}, "sites": [["Sr", "4f", "1/3", "2/3", 0.0002], ["Sr", "6h", 0.0143, 0.2606, 0.25], ["P", "6h", 0.401, 0.3669, 0.25], ["O", "2a", 0, 0, 0.25], ["O", "6h", 0.1463, 0.6658, 0.25], ["O", "6h", 0.5388, 0.1221, 0.25], ["O", "12i", 0.0862, 0.3468, 0.5784]], "relaxed_in": "r²SCAN", "before_relaxation": {"source": "a calculated one from the Alexandria database", "space_group": "P6_3/m", "cell": {"a": 9.903, "c": 7.351}, "sites": [["Sr", "4f", "1/3", "2/3", 0.0001], ["Sr", "6h", 0.0113, 0.2577, 0.25], ["P", "6h", 0.3994, 0.3672, 0.25], ["O", "2a", 0, 0, 0.25], ["O", "6h", 0.1476, 0.6673, 0.25], ["O", "6h", 0.5391, 0.1207, 0.25], ["O", "12i", 0.0844, 0.3454, 0.5784]]}}, "notes_on_the_results": {"notes": ["Through its 9 O, Sr1 shares faces with 2 Sr, edges with 6 Sr and 3 P, and corners with 3 P. Through its 7 O, Sr2 shares edges with 4 Sr and 1 P, and corners with 6 Sr and 4 P. Through its 4 O, P shares edges with 3 Sr, and corners with 6 Sr.", "The band gap is indirect, from a point near k = (0.2, 0.07, 0) to A. The least direct gap lies at A. Here k is in the reciprocal axes of the conventional cell."]}, "run_times": {"relaxation_and_ground_state": ["The learned potential PET-MAD, first guess at the structure, which DFT may not use (42 atoms): 16 s on 4 vCPUs (AMD EPYC).", "r²SCAN single point, 7 runs (spin-polarised): from 12 s (84 atoms, 2×2×2 k-mesh, light settings) to 26 s (42 atoms, 80 k-points) on 16 vCPUs (AMD EPYC), summing to 2.1 min.", "r²SCAN single point, 4 runs (42 atoms, light settings): from 11 s (12 k-points) to 24 s (12 k-points, spin-polarised) on 4 vCPUs (AMD EPYC), summing to 74 s.", "r²SCAN relaxation (42 atoms, 36 k-points, spin-polarised, 6 steps): 28 s on 16 vCPUs (AMD EPYC).", "r²SCAN single point with band energies, 2 runs (42 atoms, 80 k-points, spin-polarised): 52 s (bands at 17 k-points) and 86 s (bands at 50 k-points) on 16 vCPUs (AMD EPYC).", "Together these used 84 vCPU-minutes."]}}